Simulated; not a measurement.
{"formula": "BaSr2GaO", "space_group": "P4/mmm", "property": "magnetic ground state among collinear orders", "method": {"name": "r²SCAN+rVV10", "program": "dft", "known_error": "On metals with no moment on V to Ni or in an f shell in our tests, it told rightly whether a magnet has a net moment or is an antiferromagnet in 4 of 7, gave moments to 7 of 18 that have no magnetic order, and made weak magnets' moments several times too large. Its competing phases and elements may have used any of our builds. Put on one zero, their energies agreed within 0.13 meV per atom in nine of ten, but about one magnetic run in fifty ended in another state."}, "notes": ["The moments are spins alone, and a site's is that within a sphere whose radius is about 0.4 of its atom's shortest bond.", "r²SCAN+rVV10 can give a metal moments that are too large, or that the real one lacks, and can choose the wrong order."], "caution": "Some of these results are doubtful; see the notes after them.", "values": {"magnetic_order": "antiferromagnetic", "kind_of_order_is_decided_in_this_method": true, "net_moment_μB_per_formula_unit": 0.0, "site_moments_μB": {"Ga": [0.28, -0.28]}, "list_of_orders": [{"order": "the ground state's order (spins opposed in half of the Ga–Ga pairs at 5.09 Å, none at 5.43 Å and half at 7.20 Å)", "energy_meV_per_magnetic_atom": -10.6}, {"order": "parallel spins", "energy_meV_per_magnetic_atom": 0}, {"order": "spins opposed in none of the Ga–Ga pairs at 5.09 Å, all at 5.43 Å and none at 7.20 Å", "energy_meV_per_magnetic_atom": 2.9}, {"order": "spins opposed in half of the Ga–Ga pairs at 5.09 Å, all at 5.43 Å and all at 7.20 Å", "energy_meV_per_magnetic_atom": 8.2}]}, "structure": {"cell": {"a": 5.091, "c": 5.444}, "sites": [["Ba", "1a", 0, 0, 0], ["Sr", "2e", 0, 0.5, 0.5], ["Ga", "1c", 0.5, 0.5, 0], ["O", "1b", 0, 0, 0.5]], "relaxed_in": "r²SCAN+rVV10", "starting_structure": "a calculated one from the Alexandria database"}, "ground_state": {"method": "r²SCAN+rVV10", "program": "dft", "energy_above_hull_meV_per_atom": 61}, "notes_on_the_results": {"notes": ["By their coarse meshes of k-points, the list's energies can be several meV off.", "Spins are opposed in half of the Ga–Ga pairs at 5.09 Å and in none at 5.44 Å. The spins form (110) layers 3.6 Å apart, two up and two down.", "This is the lowest state found from eight collinear starts. The list's distances and energies, per Ga, are from rougher runs with fewer k-points, on the structure relaxed from parallel spins. With the two compared states relaxed and with the full k-points, this state lies 14.2 meV per Ga below parallel spins. The list leaves out further states, from +9.8 up.", "In its magnetic order, a distortion strains the crystal by up to 0.8% and shifts atoms by up to 0.01 Å, which is averaged out in the structure that is given."]}}